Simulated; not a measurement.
{"formula": "Sr2Pd4ZnSb3", "space_group": "P-4m2", "property": "electric field gradients and quadrupole couplings", "method": {"name": "r²SCAN", "program": "our DFT code", "known_error": "In our tests on 74 crystals, 83 quadrupole couplings of various elements lay typically 10% from the measured ones, and within 25% four times in five, though small ones can be far off."}, "notes": ["The gradients are for atoms at rest. Vzz is the tensor's principal value of largest size. A coupling is the size of eQVzz/h, for the isotope's tabulated quadrupole moment Q (Stone, IAEA, INDC(NDS)-0833, 2021). A site's number counts its element's sites in the structure's order.", "Spin–orbit coupling is left out, which can move the gradients at and beside Sb. In our tests it moved some heavy elements' by next to nothing, and Bi's in Bi₂Se₃ by over half."], "caution": "Some of these results are doubtful; see the notes after them.", "structure": {"cell": {"a": 4.61, "c": 10.538}, "sites": [["Sr", "2g", 0, 0.5, 0.2466], ["Pd", "1a", 0, 0, 0], ["Pd", "1b", 0.5, 0.5, 0], ["Pd", "2g", 0, 0.5, 0.6176], ["Zn", "1c", 0.5, 0.5, 0.5], ["Sb", "1d", 0, 0, 0.5], ["Sb", "2g", 0, 0.5, 0.8686]], "relaxed_in": "r²SCAN", "starting_structure": "a calculated one from the Alexandria database"}, "values": {"sites": {"Sr": {"Vzz_1e21_V_per_m2": 0.38, "asymmetry": 0.83, "isotope": "87Sr", "quadrupole_coupling_size_MHz": 2.78, "highest_NQR_line_MHz": 0.437}, "Pd1": {"Vzz_1e21_V_per_m2": 1.87, "asymmetry": 0.0, "isotope": "105Pd", "quadrupole_coupling_size_MHz": 29.9, "highest_NQR_line_MHz": 8.96}, "Pd2": {"Vzz_1e21_V_per_m2": 1.58, "asymmetry": 0.0, "isotope": "105Pd", "quadrupole_coupling_size_MHz": 25.3, "highest_NQR_line_MHz": 7.59}, "Pd3": {"Vzz_1e21_V_per_m2": 8.37, "asymmetry": 0.16, "isotope": "105Pd", "quadrupole_coupling_size_MHz": 134, "highest_NQR_line_MHz": 39.9}, "Zn": {"Vzz_1e21_V_per_m2": 3.48, "asymmetry": 0.0, "isotope": "67Zn", "quadrupole_coupling_size_MHz": 10.3, "highest_NQR_line_MHz": 3.08}, "Sb1": {"Vzz_1e21_V_per_m2": -8.91, "asymmetry": 0.0, "Vzz_axis": "along c", "isotope": "121Sb", "quadrupole_coupling_size_MHz": 117, "highest_NQR_line_MHz": 35.1}, "Sb2": {"Vzz_1e21_V_per_m2": 3.9, "asymmetry": 0.48, "Vzz_axis": "along c (towards a neighbouring Pd)", "isotope": "121Sb", "quadrupole_coupling_size_MHz": 51.2, "highest_NQR_line_MHz": 14.8}}}, "ground_state": {"method": "r²SCAN", "program": "our DFT code", "energy_above_hull_meV_per_atom": 20, "magnetic_order": "none"}, "notes_on_the_results": {"notes": ["By Löwdin's projections, Sb1's p orbital along the axis of Vzz holds 1.26 electrons, and the two across it 1.24 each on average; Sb2's p orbital along the axis of Vzz holds 1.15 electrons, and the two across it 1.21 each on average. These counts move charge from anions to cations, so they compare only between sites with like neighbours, and to about 0.03 electron. In our tests an imbalance of under 0.2 electron followed the gradient poorly.", "The gradient at Pd1, Pd2 and Pd3 is what is left of large parts that cancel. In our repeats of gradients over 0.3 × 10²¹ V/m² that passed our other checks, our DFT code's and VASP's sizes differed by over a quarter at 3 of 36 sites of Pd and 12 of 55 of Pt.", "At Sr, Pd1, Pd2, Pd3 and Zn, a coarser mesh of k-points may change the gradient by up to a quarter, or by 0.04 × 10²¹ V/m² where it is small.", "Where the asymmetry is near 1, Vzz's sign and axis say little."]}, "run_times": {"this_property": ["Our DFT code, r²SCAN single point with electric field gradients (10 atoms, 1,800 k-points): 32 s on 16 vCPUs (AMD EPYC).", "Our DFT code, r²SCAN single point with electric field gradients (10 atoms, 784 k-points): 64 s on 4 vCPUs (AMD EPYC).", "Our DFT code, r²SCAN single point (10 atoms, 384 k-points): 51 s on 4 vCPUs (AMD EPYC).", "Together these used 16 vCPU-minutes."]}}